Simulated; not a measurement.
{"formula": "LuSI", "space_group": "Pmmn", "property": "relaxed structure and formation energy", "method": {"name": "r²SCAN+rVV10", "program": "our DFT code", "known_error": "On layered crystals in our tests, it missed measured formation enthalpies by 0.08 eV per atom and volumes by 1.9% on average. Its competing phases and elements may have used any of our builds. Put on one zero, their energies agreed within 0.13 meV per atom in nine of ten, but about one magnetic run in fifty ended in another state."}, "notes": ["A learned potential took the relaxation's first steps, and DFT finished it. No distortion of lower symmetry was looked for, except any that an order of spins or orbitals brings, so the crystal may be unstable against one.", "The values with spin–orbit coupling rest on a further run, with no atom moved. All the others leave it out. In our tests on six compounds, our DFT code and VASP differed by 0.01 eV per atom on average in the coupling's effect on the formation energy.", "The hull is built from a list of measured and predicted phases of these elements, in the same method. Most of those were relaxed by a learned potential and then loosely by DFT, which in a few left the potential's cell as it was.", "The gap in r²SCAN+rVV10 is typically 20 to 30% too narrow, by our tests.", "With spin–orbit coupling a gap in r²SCAN+rVV10 is usually too narrow, so it needn't be nearer the real one than the gap without."], "caution": "Some of these results are doubtful; see the notes after them.", "structure": {"origin_choice": 2, "cell": {"a": 4.053, "b": 5.239, "c": 9.077}, "sites": [["Lu", "2a", 0.25, 0.25, 0.1178], ["S", "2b", 0.25, 0.75, 0.075], ["I", "2b", 0.25, 0.75, 0.6433]], "relaxed_in": "r²SCAN+rVV10", "before_relaxation": {"source": "a guess, made by putting other elements into another crystal's structure, and relaxing or resizing it with learned potentials", "space_group": "Pmmn", "origin_choice": 2, "cell": {"a": 4.057, "b": 5.254, "c": 9.782}, "sites": [["Lu", "2a", 0.25, 0.25, 0.1109], ["S", "2b", 0.25, 0.75, 0.0683], ["I", "2b", 0.25, 0.75, 0.6656]]}}, "values": {"formation_energy_eV_per_atom": -1.999, "energy_above_hull_meV_per_atom": 0, "cohesive_energy_eV_per_atom": 5.04, "band_gap_eV": 2.83, "gap_is_direct": true, "least_direct_gap_eV": 2.83, "density_g_per_cm3": 5.75, "volume_Å3_per_atom": 32.12, "magnetic_order": "none", "formation_energy_with_spin_orbit_eV_per_atom": -1.988, "band_gap_with_spin_orbit_eV": 2.65, "least_direct_gap_with_spin_orbit_eV": 2.65, "dimensions_of_bonding": 2, "is_polar": false, "nearest_neighbours_Å": {"Lu–S": 2.65, "Lu–I": 2.97}, "neighbours": {"Lu": "4 S (2 at 2.65 and 2 at 2.68 Å) and 2 I at 2.97 Å [LuS₄I₂ octahedron, angles 84 to 98°]", "S": "4 Lu (2 at 2.65 and 2 at 2.68 Å)", "I": "2 Lu at 2.97 Å (86° apart)"}, "shortest_distances_of_other_pairs_Å": {"Lu–Lu": 3.94}, "lowest_mixture_of_other_formulas": [{"formula": "Lu2S3", "space_group": "Fddd", "share_of_atoms": 0.556, "formation_energy_eV_per_atom": -2.335, "structure_is_by_analogy": true}, {"formula": "LuI3", "space_group": "R-3", "share_of_atoms": 0.444, "formation_energy_eV_per_atom": -1.539, "structure_is_by_analogy": true}], "energy_above_that_mixture_meV_per_atom": -18}, "measured": ["Measured on LuSI (hexagonal): density 5.7 g/cm³ (X-ray density)."], "notes_on_the_results": {"notes": ["Through its 4 S and 2 I, Lu shares edges with 6 Lu, and corners with 2 Lu (Lu–S–Lu 163°).", "The strongest bonds, judged by their lengths, form layers, and the shortest contact between those is I–I at 4.21 Å.", "The formation energy is relative to hcp Lu (ferromagnetic in r²SCAN+rVV10, unlike the real metal; the moments lower that metal by about 25 meV per Lu atom), orthorhombic S₈ and solid I₂.", "Learned potentials relaxed some other structures of this formula and put them higher, and DFT didn't calculate them, so one may still be lower.", "No moments survive from a start with parallel spins.", "The band gap is direct, at Γ."]}, "run_times": {"relaxation_and_ground_state": ["The learned potential PET-MAD, first guess at the structure, which DFT may not use (6 atoms): 16 s on 4 vCPUs (AMD EPYC).", "Our DFT code, r²SCAN+rVV10 single point, 2 runs (6 atoms): 7 s (36 k-points) and 16 s (48 k-points, spin-polarised) on 4 vCPUs (Intel Xeon).", "Our DFT code, r²SCAN+rVV10 relaxation (6 atoms, 48 k-points, 8 steps): 20 s on 4 vCPUs (Intel Xeon).", "Our DFT code, r²SCAN+rVV10 relaxation (6 atoms, 210 k-points, 2 steps): 8 s on 16 vCPUs (Intel Xeon).", "Our DFT code, r²SCAN+rVV10 single point with band energies, 2 runs (6 atoms, 48 k-points): 9 s (bands at 12 k-points) and 15 s (bands at 84 k-points) on 4 vCPUs (Intel Xeon).", "Our DFT code, r²SCAN+rVV10+SOC single point with band energies (6 atoms, 36 k-points, bands at 12 k-points): 23 s on 4 vCPUs (Intel Xeon).", "Our DFT code, r²SCAN+rVV10+SOC single point with band energies (6 atoms, 36 k-points, with a search for the band edges over many further k-points): 8 s on 16 vCPUs (Intel Xeon).", "Together these used 11 vCPU-minutes."]}}